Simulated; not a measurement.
{"material": "CrB on InAs(110)", "family": "metallic compounds on III–V and II–VI semiconductors", "design": {"semiconductor": "InAs", "face": "(110)", "contact": "CrB"}, "name": "CrB on InAs(110)", "semiconductor": "InAs", "semiconductor_face": "(110)", "contact": "CrB", "contact_structure": "relaxed from COD 9008948", "contact_space_group": "Cmcm", "spin": "none, so any magnetic order is left out", "terminating_element": null, "segregated_element": null, "method": "Periodic cells of alternating semiconductor and contact, each with two interfaces and its own orientation of the contact, which takes the strain. The learned potential PET-MAD chose each cell's endings and arrangement. Our DFT code then relaxed all but the semiconductor's middle in r²SCAN (PAW, 480 eV). A barrier joins r²SCAN's Fermi level to the bulk's HSE06 band edges through the electrostatic potential in that middle, with spin–orbit coupling in the valence edge. It and the interface energy are means of the cell's two interfaces. The interface energy is against the bulk semiconductor and the strained contact, whose strain energy is the learned potential's, at the chemical potentials given, which are in the middle of any range that is left free, and against the pure element for any added atoms. That with no reservoir has each cell at the potentials that favour it least, of those that the two crystals allow. A relaxation has settled once its forces are under 0.12 eV/Å and the next step promises under 0.03 eV, or once they are under 0.35 eV/Å and two steps have gained under 0.03 eV.", "check_against_measurements": {"summary": "This method failed its comparison with measurements on such contacts. Against 47 published barriers of cleanly laid contacts on III–V crystals, nearly all pure metals and two on an antimony-covered face, it was 0.30 eV off (root mean square), and 0.19 eV too low on average. The difference between two contacts on one crystal was 0.22 eV off, which is worse than the 0.17 eV of predicting none, though the difference between two semiconductors under one metal did beat that. These compounds, the ordered alloys and interface energies are unchecked. So these values are this method's, and aren't known to be a real contact's.", "properties": {}}, "notes": ["arsenic's chemical potential is against its layers as r²SCAN relaxed them, which lie much further apart than in grey arsenic", "every interface is clean and at 0 K; the search lets the outer 3 to 4 Å of each crystal mix, which for a reactive metal can take up most or all of the contact, as that may be only 11 Å thick", "the search is short and can miss the lowest arrangement, and the barriers have no image lowering or band bending", "the k-mesh is shifted to leave out the zone's centre, so states at a band's very edge aren't sampled; a negative barrier means that the Fermi level lies in the band, and its size is rough", "VASP supplied the band edges' small steps from the k-mesh to the true extrema, and the spin–orbit shift"], "caution": "Some of these results are doubtful; see the notes after them.", "electron_barrier_eV": -0.57, "hole_barrier_eV": 0.82, "hse06_band_gap_eV": 0.25, "interface_energy_J_per_m2": 2.08, "interface_energy_with_no_reservoir_J_per_m2": 2.29, "values_are": "means over the cells", "cells_without_a_result": 0, "barrier_standard_error_eV": 0.12, "barrier_standard_error_is": "from these cells' scatter", "chemical_potentials_against_the_elements_eV": {"In": -0.39, "As": -0.39, "Cr": -0.54, "B": -0.54}, "cells": [{"contact_face": "(010)", "contact_strains_percent": [5.2, -0.7], "area_angstrom2": 52.8, "formula": "As31B48Cr48In28", "electron_barrier_eV": -0.67, "hole_barrier_eV": 0.92, "interface_energy_J_per_m2": 2.0, "k_mesh": [4, 4, 1], "largest_force_eV_per_angstrom": 0.103, "relaxation_settled": true, "thickest_mixed_layer_angstrom": 0.0, "contact_atoms": 96, "contact_atoms_over_3.6_angstrom_from_the_semiconductors": 62, "structure_from_the_learned_potential": {"lattice_angstrom": [[0.0, 6.108, 0.0], [-8.638, 0.0, 0.0], [-3.376, 1.709, 46.026]], "species": ["Cr", "Cr", "Cr", "Cr", "Cr", "Cr", "B", "B", "B", "B", "B", "B", "B", "B", "B", "B", "B", "B", "Cr", "Cr", "Cr", "Cr", "Cr", "Cr", "As", "As", "As", "As", "In", "In", "In", "In", "As", "As", "As", "As", "In", "In", "In", "As", "As", "In", "In", "As", "In", "As", "In", "As", "In", "As", "In", "As", "In", "As", "In", "As", "In", "As", "In", "As", "In", "As", "In", "As", "In", "As", "In", "As", "In", "As", "In", "As", "In", "As", "As", "In", "As", "In", "In", "In", "As", "As", "As", "Cr", "Cr", "Cr", "Cr", "Cr", "Cr", "B", "B", "B", "B", "B", "B", "B", "B", "B", "B", "B", "B", "Cr", "Cr", "Cr", "Cr", "Cr", "Cr", "Cr", "Cr", "Cr", "Cr", "Cr", "Cr", "B", "B", "B", "B", "B", "B", "B", "B", "B", "B", "B", "B", "Cr", "Cr", "Cr", "Cr", "Cr", "Cr", "Cr", "Cr", "Cr", "Cr", "Cr", "Cr", "B", "B", "B", "B", "B", "B", "B", "B", "B", "B", "B", "B", "Cr", "Cr", "Cr", "Cr", "Cr", "Cr"], "cartesian_positions_angstrom": [[-4.314, 0.73, -18.382], [-4.314, 3.733, -18.378], [-1.432, 0.719, -18.37], [-7.196, 0.72, -18.369], [-7.196, 3.74, -18.361], [-1.43, 3.74, -18.36], [-2.867, 5.284, -17.816], [-5.761, 5.285, -17.816], [0.004, 5.284, -17.79], [-2.868, 2.229, -17.751], [-5.761, 2.231, -17.75], [0.005, 2.232, -17.724], [-4.314, 5.286, -16.892], [-7.194, 5.282, -16.839], [-1.436, 5.282, -16.837], [-4.314, 2.23, -16.799], [-1.442, 2.225, -16.756], [-7.188, 2.225, -16.753], [-2.9, 0.651, -16.156], [-5.728, 0.655, -16.156], [0.005, 0.666, -16.152], [-2.904, 3.804, -16.142], [-5.724, 3.806, -16.142], [0.007, 3.791, -16.109], [-4.31, 2.247, -14.622], [-4.314, 5.293, -14.605], [-7.226, 5.369, -14.542], [-1.4, 5.325, -14.536], [-1.467, 2.33, -14.187], [-7.144, 2.388, -14.166], [-4.311, 0.094, -11.945], [0.001, 5.916, -11.823], [-2.061, 1.493, -11.78], [-6.567, 1.484, -11.775], [-4.318, 4.611, -9.821], [0.004, 4.508, -9.644], [-6.449, 3.073, -9.649], [-2.185, 3.077, -9.648], [-4.319, 6.074, -7.561], [-2.182, 1.51, -7.557], [-6.454, 1.51, -7.555], [0.0, 0.031, -7.52], [-2.16, 3.054, -5.399], [-4.319, 4.581, -5.399], [-6.478, 3.054, -5.399], [0.0, 4.581, -5.399], [0.0, 0.0, -3.239], [-2.16, 1.527, -3.239], [-4.319, 0.0, -3.239], [-6.478, 1.527, -3.239], [-6.478, 3.054, -1.08], [0.0, 4.581, -1.08], [-2.16, 3.054, -1.08], [-4.319, 4.581, -1.08], [-4.319, 0.0, 1.08], [-6.478, 1.527, 1.08], [0.0, 0.0, 1.08], [-2.16, 1.527, 1.08], [-2.16, 3.054, 3.239], [-4.319, 4.581, 3.239], [-6.478, 3.054, 3.239], [0.0, 4.581, 3.239], [0.0, 0.0, 5.399], [-2.16, 1.527, 5.399], [-4.319, 0.0, 5.399], [-6.478, 1.527, 5.399], [-2.142, 3.081, 7.522], [-4.341, 4.547, 7.543], [-6.501, 3.023, 7.561], [-8.619, 4.588, 7.572], [-4.339, 0.058, 9.588], [-2.137, 1.46, 9.648], [-8.617, 6.069, 9.74], [-6.491, 1.55, 9.806], [-4.238, 4.672, 11.765], [-2.28, 2.94, 11.762], [-0.095, 4.452, 11.86], [-6.425, 3.154, 11.917], [-3.411, 5.539, 14.125], [-0.468, 5.618, 14.19], [-3.106, 2.45, 14.485], [-6.289, 5.479, 14.554], [-6.467, 2.41, 14.566], [-4.838, 0.966, 16.032], [-4.83, 3.859, 16.064], [-1.944, 0.891, 16.077], [-7.66, 0.901, 16.118], [-1.948, 3.924, 16.125], [-7.651, 3.924, 16.145], [-0.49, 2.411, 16.658], [-3.379, 5.462, 16.683], [-0.49, 5.45, 16.694], [-6.245, 5.469, 16.731], [-3.366, 2.406, 16.773], [-6.254, 2.41, 16.818], [-4.803, 5.467, 17.663], [-1.933, 5.468, 17.676], [-1.915, 2.406, 17.702], [-7.697, 5.468, 17.706], [-7.711, 2.409, 17.731], [-4.804, 2.412, 17.735], [-3.372, 0.869, 18.294], [-3.369, 3.955, 18.301], [-0.497, 0.877, 18.301], [-0.495, 3.944, 18.311], [-6.242, 0.864, 18.312], [-6.245, 3.963, 18.314], [-1.929, 2.411, 19.953], [-1.932, 5.464, 19.948], [-4.808, 2.41, 19.963], [-4.809, 5.465, 19.949], [-7.692, 2.41, 19.96], [-7.689, 5.465, 19.954], [-3.37, 0.883, 20.535], [-3.37, 3.936, 20.538], [-6.25, 0.884, 20.542], [-6.25, 3.936, 20.543], [-0.492, 0.882, 20.538], [-0.492, 3.937, 20.542], [-1.932, 0.883, 21.564], [-1.932, 3.938, 21.567], [-4.809, 0.882, 21.568], [-4.81, 3.939, 21.569], [-7.69, 0.883, 21.568], [-7.69, 3.938, 21.57], [-3.37, 5.465, 22.157], [-3.37, 2.411, 22.158], [-6.249, 5.465, 22.158], [-6.249, 2.411, 22.16], [-0.493, 5.466, 22.156], [-0.493, 2.411, 22.157], [-1.932, 0.884, 23.801], [-1.932, 3.938, 23.804], [-4.809, 0.884, 23.802], [-4.809, 3.938, 23.805], [-7.69, 0.884, 23.8], [-7.69, 3.938, 23.803], [-3.371, 5.463, 24.392], [-3.371, 2.412, 24.391], [-6.249, 5.463, 24.389], [-6.25, 2.412, 24.389], [-0.493, 5.463, 24.388], [-0.493, 2.412, 24.388], [-1.932, 5.465, 25.421], [-1.932, 2.411, 25.419], [-4.81, 5.465, 25.422], [-4.811, 2.411, 25.419], [-7.69, 5.465, 25.415], [-7.69, 2.411, 25.414], [-3.371, 3.938, 26.015], [-3.371, 0.885, 26.001], [-6.25, 3.94, 26.01], [-6.249, 0.884, 25.994], [-0.493, 3.94, 26.01], [-0.493, 0.884, 25.994]]}, "structure_relaxed_in_r2scan": {"lattice_angstrom": [[0.0, 6.108, 0.0], [-8.638, 0.0, 0.0], [-3.377, 1.71, 46.042]], "species": ["Cr", "Cr", "Cr", "Cr", "Cr", "Cr", "B", "B", "B", "B", "B", "B", "B", "B", "B", "B", "B", "B", "Cr", "Cr", "Cr", "Cr", "Cr", "Cr", "As", "As", "As", "As", "In", "In", "In", "In", "As", "As", "As", "As", "In", "In", "In", "As", "As", "In", "In", "As", "In", "As", "In", "As", "In", "As", "In", "As", "In", "As", "In", "As", "In", "As", "In", "As", "In", "As", "In", "As", "In", "As", "In", "As", "In", "As", "In", "As", "In", "As", "As", "In", "As", "In", "In", "In", "As", "As", "As", "Cr", "Cr", "Cr", "Cr", "Cr", "Cr", "B", "B", "B", "B", "B", "B", "B", "B", "B", "B", "B", "B", "Cr", "Cr", "Cr", "Cr", "Cr", "Cr", "Cr", "Cr", "Cr", "Cr", "Cr", "Cr", "B", "B", "B", "B", "B", "B", "B", "B", "B", "B", "B", "B", "Cr", "Cr", "Cr", "Cr", "Cr", "Cr", "Cr", "Cr", "Cr", "Cr", "Cr", "Cr", "B", "B", "B", "B", "B", "B", "B", "B", "B", "B", "B", "B", "Cr", "Cr", "Cr", "Cr", "Cr", "Cr"], "cartesian_positions_angstrom": [[-4.315, 0.707, -18.416], [-4.316, 3.734, -18.41], [-1.433, 0.71, -18.39], [-7.197, 0.71, -18.391], [-7.203, 3.735, -18.379], [-1.428, 3.734, -18.379], [-2.866, 5.277, -17.795], [-5.765, 5.279, -17.796], [0.004, 5.281, -17.783], [-2.868, 2.223, -17.76], [-5.762, 2.223, -17.76], [0.004, 2.227, -17.721], [-4.315, 5.276, -16.864], [-7.195, 5.276, -16.813], [-1.435, 5.276, -16.814], [-4.315, 2.218, -16.805], [-1.435, 2.222, -16.767], [-7.194, 2.225, -16.767], [-2.894, 0.669, -16.168], [-5.737, 0.668, -16.167], [0.005, 0.654, -16.16], [-2.905, 3.773, -16.156], [-5.723, 3.776, -16.157], [0.003, 3.806, -16.124], [-4.318, 2.233, -14.593], [-4.312, 5.288, -14.616], [-7.204, 5.334, -14.509], [-1.423, 5.337, -14.514], [-1.464, 2.337, -14.209], [-7.17, 2.335, -14.212], [-4.316, 0.143, -11.96], [0.006, 5.911, -11.88], [-2.049, 1.511, -11.776], [-6.582, 1.518, -11.782], [-4.318, 4.636, -9.804], [0.002, 4.546, -9.634], [-6.461, 3.093, -9.683], [-2.174, 3.094, -9.684], [-4.317, 6.083, -7.582], [-2.182, 1.53, -7.552], [-6.453, 1.528, -7.552], [0.001, 0.042, -7.544], [-2.16, 3.054, -5.399], [-4.319, 4.581, -5.399], [-6.478, 3.054, -5.399], [0.0, 4.581, -5.399], [0.0, 0.0, -3.239], [-2.16, 1.527, -3.239], [-4.319, 0.0, -3.239], [-6.478, 1.527, -3.239], [-6.478, 3.054, -1.08], [0.0, 4.581, -1.08], [-2.16, 3.054, -1.08], [-4.319, 4.581, -1.08], [-4.319, 0.0, 1.08], [-6.478, 1.527, 1.08], [0.0, 0.0, 1.08], [-2.16, 1.527, 1.08], [-2.16, 3.054, 3.239], [-4.319, 4.581, 3.239], [-6.478, 3.054, 3.239], [0.0, 4.581, 3.239], [0.0, 0.0, 5.399], [-2.16, 1.527, 5.399], [-4.319, 0.0, 5.399], [-6.478, 1.527, 5.399], [-2.139, 3.088, 7.54], [-4.338, 4.557, 7.536], [-6.495, 3.026, 7.579], [-8.613, 4.593, 7.553], [-4.321, 0.063, 9.616], [-2.125, 1.476, 9.632], [-8.609, 6.072, 9.746], [-6.482, 1.56, 9.792], [-4.217, 4.698, 11.77], [-2.254, 2.959, 11.779], [-0.068, 4.476, 11.839], [-6.394, 3.17, 11.934], [-3.401, 5.516, 14.161], [-0.476, 5.569, 14.209], [-3.068, 2.426, 14.446], [-6.277, 5.476, 14.531], [-6.493, 2.416, 14.563], [-4.838, 0.952, 16.043], [-4.83, 3.874, 16.081], [-1.954, 0.907, 16.09], [-7.666, 0.906, 16.113], [-1.955, 3.907, 16.125], [-7.66, 3.917, 16.144], [-0.497, 2.415, 16.679], [-3.376, 5.463, 16.7], [-0.5, 5.451, 16.704], [-6.252, 5.463, 16.725], [-3.37, 2.406, 16.755], [-6.261, 2.409, 16.801], [-4.809, 5.463, 17.665], [-1.936, 5.462, 17.679], [-1.924, 2.409, 17.707], [-7.702, 5.463, 17.702], [-7.716, 2.411, 17.728], [-4.808, 2.409, 17.728], [-3.385, 0.861, 18.316], [-3.379, 3.952, 18.324], [-0.502, 0.876, 18.308], [-0.498, 3.941, 18.328], [-6.244, 0.856, 18.332], [-6.248, 3.959, 18.342], [-1.938, 2.41, 19.951], [-1.94, 5.464, 19.947], [-4.814, 2.408, 19.947], [-4.817, 5.463, 19.939], [-7.69, 2.409, 19.954], [-7.694, 5.465, 19.953], [-3.374, 0.884, 20.552], [-3.374, 3.935, 20.557], [-6.254, 0.884, 20.561], [-6.254, 3.936, 20.564], [-0.497, 0.884, 20.55], [-0.497, 3.936, 20.556], [-1.935, 0.881, 21.574], [-1.935, 3.938, 21.578], [-4.813, 0.883, 21.578], [-4.813, 3.935, 21.582], [-7.695, 0.882, 21.58], [-7.695, 3.937, 21.582], [-3.376, 5.466, 22.161], [-3.372, 2.408, 22.163], [-6.25, 5.463, 22.162], [-6.252, 2.411, 22.162], [-0.498, 5.464, 22.161], [-0.498, 2.409, 22.162], [-1.934, 0.882, 23.808], [-1.934, 3.938, 23.809], [-4.81, 0.88, 23.806], [-4.811, 3.939, 23.809], [-7.695, 0.883, 23.81], [-7.694, 3.938, 23.811], [-3.373, 5.463, 24.396], [-3.373, 2.411, 24.391], [-6.251, 5.463, 24.391], [-6.252, 2.411, 24.386], [-0.496, 5.463, 24.39], [-0.495, 2.411, 24.388], [-1.936, 5.465, 25.421], [-1.935, 2.408, 25.416], [-4.812, 5.466, 25.421], [-4.812, 2.408, 25.414], [-7.692, 5.467, 25.411], [-7.692, 2.407, 25.407], [-3.373, 3.934, 26.028], [-3.373, 0.885, 26.02], [-6.253, 3.935, 26.024], [-6.254, 0.887, 26.017], [-0.494, 3.936, 26.024], [-0.494, 0.884, 26.017]]}}, {"contact_face": "(010)", "contact_strains_percent": [5.3, -0.9], "area_angstrom2": 52.8, "formula": "As28B48Cr48In28", "electron_barrier_eV": -0.24, "hole_barrier_eV": 0.49, "interface_energy_J_per_m2": 1.95, "rough_electron_barriers_at_the_semiconductors_upper_and_lower_faces_from_the_field_in_its_middle_eV": [-0.47, -0.01], "k_mesh": [4, 4, 1], "largest_force_eV_per_angstrom": 0.094, "relaxation_settled": true, "thickest_mixed_layer_angstrom": 0.0, "contact_atoms": 96, "contact_atoms_over_3.6_angstrom_from_the_semiconductors": 62, "structure_from_the_learned_potential": {"lattice_angstrom": [[0.0, 6.108, 0.0], [-8.638, 0.0, 0.0], [-1.919, 1.657, 44.377]], "species": ["Cr", "Cr", "Cr", "Cr", "Cr", "Cr", "B", "B", "B", "B", "B", "B", "B", "B", "B", "B", "B", "B", "Cr", "Cr", "Cr", "Cr", "Cr", "Cr", "As", "As", "As", "In", "In", "In", "As", "As", "In", "In", "In", "As", "As", "In", "In", "As", "In", "As", "In", "As", "In", "As", "In", "As", "In", "As", "In", "As", "In", "As", "In", "As", "In", "As", "In", "As", "In", "As", "In", "As", "In", "As", "As", "In", "In", "As", "In", "As", "As", "In", "In", "In", "In", "As", "As", "As", "Cr", "Cr", "Cr", "Cr", "Cr", "Cr", "B", "B", "B", "B", "B", "B", "B", "B", "B", "B", "B", "B", "Cr", "Cr", "Cr", "Cr", "Cr", "Cr", "Cr", "Cr", "Cr", "Cr", "Cr", "Cr", "B", "B", "B", "B", "B", "B", "B", "B", "B", "B", "B", "B", "Cr", "Cr", "Cr", "Cr", "Cr", "Cr", "Cr", "Cr", "Cr", "Cr", "Cr", "Cr", "B", "B", "B", "B", "B", "B", "B", "B", "B", "B", "B", "B", "Cr", "Cr", "Cr", "Cr", "Cr", "Cr"], "cartesian_positions_angstrom": [[-1.43, 5.068, -16.537], [-7.179, 5.068, -16.537], [-1.434, 1.998, -16.532], [-7.176, 1.997, -16.532], [-4.305, 5.067, -16.525], [-4.305, 1.996, -16.504], [-8.624, 3.533, -15.92], [-8.625, 0.476, -15.905], [-2.869, 3.525, -15.895], [-5.743, 3.525, -15.894], [-2.871, 0.487, -15.875], [-5.741, 0.487, -15.875], [-8.624, 2.005, -14.966], [-2.852, 5.06, -14.953], [-5.759, 5.06, -14.952], [-8.624, 5.058, -14.948], [-2.873, 2.009, -14.882], [-5.738, 2.009, -14.882], [-7.196, 3.53, -14.32], [-1.413, 3.532, -14.323], [-1.412, 0.479, -14.299], [-7.197, 0.481, -14.298], [-4.304, 3.568, -14.279], [-4.304, 0.442, -14.238], [-2.834, 5.006, -12.741], [-5.772, 5.005, -12.742], [-8.629, 2.047, -12.732], [-8.622, 5.152, -12.273], [-2.834, 1.866, -12.165], [-5.788, 1.868, -12.164], [-4.309, 4.827, -9.809], [-8.629, 4.437, -9.753], [-6.29, 3.096, -9.601], [-2.332, 3.095, -9.602], [-8.634, 6.098, -7.605], [-6.47, 1.502, -7.541], [-2.157, 1.502, -7.541], [-4.315, 6.084, -7.53], [-2.16, 3.054, -5.399], [-4.319, 4.581, -5.399], [-6.478, 3.054, -5.399], [0.0, 4.581, -5.399], [0.0, 0.0, -3.239], [-2.16, 1.527, -3.239], [-4.319, 0.0, -3.239], [-6.478, 1.527, -3.239], [-6.478, 3.054, -1.08], [0.0, 4.581, -1.08], [-2.16, 3.054, -1.08], [-4.319, 4.581, -1.08], [-4.319, 0.0, 1.08], [-6.478, 1.527, 1.08], [0.0, 0.0, 1.08], [-2.16, 1.527, 1.08], [-2.16, 3.054, 3.239], [-4.319, 4.581, 3.239], [-6.478, 3.054, 3.239], [0.0, 4.581, 3.239], [0.0, 0.0, 5.399], [-2.16, 1.527, 5.399], [-4.319, 0.0, 5.399], [-6.478, 1.527, 5.399], [-2.148, 3.103, 7.496], [-4.349, 4.558, 7.558], [-6.499, 3.023, 7.562], [-8.614, 4.593, 7.584], [-2.143, 1.444, 9.57], [-4.36, 0.061, 9.625], [-8.603, 6.092, 9.753], [-6.495, 1.574, 9.828], [-2.31, 2.889, 11.672], [-4.24, 4.682, 11.804], [-0.105, 4.426, 11.844], [-6.413, 3.148, 11.981], [-3.322, 2.018, 14.221], [-0.466, 5.271, 14.293], [-3.422, 5.146, 14.304], [-6.189, 2.195, 14.693], [-0.504, 2.168, 14.701], [-6.254, 5.223, 14.741], [-7.636, 0.678, 16.241], [-4.812, 0.636, 16.26], [-7.637, 3.615, 16.265], [-1.9, 0.601, 16.266], [-4.812, 3.648, 16.273], [-1.903, 3.664, 16.275], [-3.344, 2.139, 16.883], [-3.353, 5.191, 16.9], [-0.464, 5.189, 16.901], [-6.23, 5.196, 16.938], [-0.483, 2.138, 16.942], [-6.214, 2.145, 16.994], [-3.347, 0.613, 17.854], [-3.345, 3.667, 17.861], [-0.47, 0.608, 17.863], [-0.472, 3.671, 17.873], [-6.223, 0.615, 17.894], [-6.224, 3.672, 17.902], [-7.666, 5.202, 18.5], [-4.785, 5.197, 18.511], [-1.908, 5.197, 18.511], [-1.911, 2.134, 18.514], [-4.774, 2.14, 18.525], [-7.673, 2.135, 18.526], [-0.468, 3.667, 20.124], [-6.224, 3.667, 20.132], [-3.345, 3.667, 20.121], [-0.468, 0.612, 20.123], [-6.224, 0.613, 20.132], [-3.344, 0.612, 20.121], [-7.668, 2.14, 20.747], [-4.786, 2.14, 20.747], [-1.908, 2.139, 20.743], [-7.667, 5.193, 20.739], [-4.787, 5.193, 20.742], [-1.908, 5.193, 20.742], [-7.667, 3.667, 21.756], [-4.785, 3.667, 21.756], [-1.908, 3.666, 21.753], [-7.667, 0.611, 21.756], [-4.786, 0.612, 21.756], [-1.908, 0.612, 21.754], [-6.226, 2.139, 22.374], [-3.346, 2.139, 22.371], [-0.468, 2.139, 22.371], [-6.226, 5.193, 22.374], [-3.346, 5.193, 22.371], [-0.467, 5.193, 22.371], [-7.662, 3.665, 23.991], [-4.786, 3.665, 23.991], [-1.905, 3.665, 23.989], [-7.663, 0.611, 23.991], [-4.786, 0.611, 23.991], [-1.905, 0.611, 23.988], [-6.226, 2.138, 24.609], [-3.349, 2.138, 24.604], [-0.466, 2.138, 24.604], [-6.226, 5.191, 24.609], [-3.349, 5.191, 24.605], [-0.466, 5.191, 24.605], [-6.226, 3.665, 25.625], [-3.348, 3.665, 25.615], [-0.466, 3.665, 25.616], [-6.226, 0.61, 25.62], [-3.348, 0.61, 25.614], [-0.466, 0.61, 25.614], [-4.786, 2.138, 26.241], [-1.906, 2.138, 26.233], [-7.664, 2.138, 26.241], [-4.786, 5.19, 26.24], [-1.906, 5.191, 26.232], [-7.663, 5.19, 26.24]]}, "structure_relaxed_in_r2scan": {"lattice_angstrom": [[0.0, 6.108, 0.0], [-8.638, 0.0, 0.0], [-1.92, 1.658, 44.393]], "species": ["Cr", "Cr", "Cr", "Cr", "Cr", "Cr", "B", "B", "B", "B", "B", "B", "B", "B", "B", "B", "B", "B", "Cr", "Cr", "Cr", "Cr", "Cr", "Cr", "As", "As", "As", "In", "In", "In", "As", "As", "In", "In", "In", "As", "As", "In", "In", "As", "In", "As", "In", "As", "In", "As", "In", "As", "In", "As", "In", "As", "In", "As", "In", "As", "In", "As", "In", "As", "In", "As", "In", "As", "In", "As", "As", "In", "In", "As", "In", "As", "As", "In", "In", "In", "In", "As", "As", "As", "Cr", "Cr", "Cr", "Cr", "Cr", "Cr", "B", "B", "B", "B", "B", "B", "B", "B", "B", "B", "B", "B", "Cr", "Cr", "Cr", "Cr", "Cr", "Cr", "Cr", "Cr", "Cr", "Cr", "Cr", "Cr", "B", "B", "B", "B", "B", "B", "B", "B", "B", "B", "B", "B", "Cr", "Cr", "Cr", "Cr", "Cr", "Cr", "Cr", "Cr", "Cr", "Cr", "Cr", "Cr", "B", "B", "B", "B", "B", "B", "B", "B", "B", "B", "B", "B", "Cr", "Cr", "Cr", "Cr", "Cr", "Cr"], "cartesian_positions_angstrom": [[-1.431, 5.067, -16.564], [-7.18, 5.069, -16.564], [-1.434, 1.997, -16.56], [-7.177, 1.996, -16.56], [-4.306, 5.069, -16.557], [-4.306, 1.996, -16.527], [-8.624, 3.531, -15.92], [-8.625, 0.478, -15.911], [-2.87, 3.527, -15.896], [-5.742, 3.527, -15.896], [-2.87, 0.486, -15.882], [-5.741, 0.486, -15.881], [-8.624, 2.005, -14.96], [-2.852, 5.061, -14.957], [-5.759, 5.061, -14.957], [-8.625, 5.058, -14.96], [-2.869, 2.008, -14.9], [-5.742, 2.008, -14.9], [-7.202, 3.526, -14.335], [-1.409, 3.526, -14.335], [-1.408, 0.488, -14.317], [-7.204, 0.488, -14.318], [-4.306, 3.569, -14.298], [-4.306, 0.443, -14.271], [-2.822, 5.005, -12.727], [-5.79, 5.005, -12.726], [-8.626, 2.018, -12.68], [-8.624, 5.144, -12.27], [-2.838, 1.868, -12.175], [-5.778, 1.868, -12.174], [-4.311, 4.815, -9.787], [-8.63, 4.427, -9.736], [-6.288, 3.086, -9.632], [-2.334, 3.086, -9.632], [-8.634, 6.103, -7.619], [-6.474, 1.513, -7.528], [-2.155, 1.514, -7.528], [-4.315, 6.103, -7.541], [-2.16, 3.054, -5.399], [-4.319, 4.581, -5.399], [-6.478, 3.054, -5.399], [0.0, 4.581, -5.399], [0.0, 0.0, -3.239], [-2.16, 1.527, -3.239], [-4.319, 0.0, -3.239], [-6.478, 1.527, -3.239], [-6.478, 3.054, -1.08], [0.0, 4.581, -1.08], [-2.16, 3.054, -1.08], [-4.319, 4.581, -1.08], [-4.319, 0.0, 1.08], [-6.478, 1.527, 1.08], [0.0, 0.0, 1.08], [-2.16, 1.527, 1.08], [-2.16, 3.054, 3.239], [-4.319, 4.581, 3.239], [-6.478, 3.054, 3.239], [0.0, 4.581, 3.239], [0.0, 0.0, 5.399], [-2.16, 1.527, 5.399], [-4.319, 0.0, 5.399], [-6.478, 1.527, 5.399], [-2.146, 3.112, 7.508], [-4.353, 4.57, 7.554], [-6.5, 3.027, 7.575], [-8.612, 4.605, 7.577], [-2.144, 1.462, 9.556], [-4.358, 0.069, 9.648], [-8.618, 6.098, 9.769], [-6.503, 1.583, 9.816], [-2.322, 2.874, 11.712], [-4.234, 4.691, 11.797], [-0.122, 4.447, 11.847], [-6.421, 3.173, 11.982], [-3.307, 2.041, 14.229], [-0.476, 5.272, 14.318], [-3.423, 5.176, 14.322], [-6.184, 2.188, 14.7], [-0.48, 2.169, 14.669], [-6.276, 5.2, 14.737], [-7.632, 0.671, 16.244], [-4.816, 0.629, 16.261], [-7.64, 3.608, 16.273], [-1.896, 0.605, 16.263], [-4.81, 3.641, 16.276], [-1.9, 3.651, 16.273], [-3.336, 2.134, 16.901], [-3.339, 5.188, 16.904], [-0.475, 5.186, 16.907], [-6.222, 5.189, 16.929], [-0.478, 2.134, 16.935], [-6.219, 2.136, 16.977], [-3.343, 0.607, 17.845], [-3.345, 3.66, 17.857], [-0.469, 0.603, 17.858], [-0.471, 3.664, 17.87], [-6.225, 0.606, 17.886], [-6.223, 3.665, 17.896], [-7.668, 5.196, 18.518], [-4.782, 5.195, 18.529], [-1.908, 5.191, 18.525], [-1.91, 2.13, 18.531], [-4.773, 2.128, 18.537], [-7.673, 2.13, 18.549], [-0.467, 3.66, 20.114], [-6.224, 3.662, 20.119], [-3.346, 3.666, 20.113], [-0.468, 0.614, 20.113], [-6.224, 0.609, 20.118], [-3.346, 0.605, 20.112], [-7.664, 2.136, 20.771], [-4.785, 2.136, 20.765], [-1.907, 2.137, 20.764], [-7.665, 5.19, 20.76], [-4.786, 5.189, 20.764], [-1.905, 5.189, 20.76], [-7.664, 3.664, 21.755], [-4.786, 3.663, 21.756], [-1.906, 3.664, 21.752], [-7.666, 0.608, 21.754], [-4.784, 0.608, 21.754], [-1.907, 0.608, 21.751], [-6.225, 2.132, 22.378], [-3.346, 2.136, 22.375], [-0.468, 2.136, 22.376], [-6.227, 5.194, 22.377], [-3.347, 5.189, 22.374], [-0.466, 5.19, 22.373], [-7.662, 3.662, 23.993], [-4.788, 3.664, 23.993], [-1.906, 3.663, 23.99], [-7.663, 0.611, 23.991], [-4.786, 0.608, 23.991], [-1.906, 0.612, 23.989], [-6.225, 2.138, 24.617], [-3.348, 2.138, 24.613], [-0.464, 2.138, 24.613], [-6.225, 5.189, 24.618], [-3.347, 5.191, 24.613], [-0.464, 5.191, 24.612], [-6.225, 3.664, 25.615], [-3.35, 3.665, 25.602], [-0.462, 3.665, 25.602], [-6.225, 0.608, 25.602], [-3.345, 0.61, 25.603], [-0.467, 0.61, 25.603], [-4.786, 2.134, 26.256], [-1.907, 2.147, 26.249], [-7.664, 2.134, 26.257], [-4.786, 5.193, 26.255], [-1.906, 5.184, 26.249], [-7.666, 5.193, 26.255]]}}, {"contact_face": "(110)", "contact_strains_percent": [-0.7, -2.1], "area_angstrom2": 105.5, "formula": "As50B72Cr84In49", "electron_barrier_eV": -0.57, "hole_barrier_eV": 0.82, "interface_energy_J_per_m2": 2.32, "rough_electron_barriers_at_the_semiconductors_upper_and_lower_faces_from_the_field_in_its_middle_eV": [-0.63, -0.52], "k_mesh": [4, 2, 1], "largest_force_eV_per_angstrom": 0.031, "relaxation_settled": true, "thickest_mixed_layer_angstrom": 0.0, "contact_atoms": 156, "contact_atoms_over_3.6_angstrom_from_the_semiconductors": 99, "structure_from_the_learned_potential": {"lattice_angstrom": [[8.638, 0.0, 0.0], [0.0, 12.216, 0.0], [3.024, 0.168, 38.631]], "species": ["Cr", "Cr", "Cr", "Cr", "Cr", "Cr", "Cr", "Cr", "Cr", "B", "B", "B", "B", "B", "B", "B", "B", "B", "B", "B", "B", "B", "B", "B", "B", "B", "B", "Cr", "Cr", "Cr", "Cr", "Cr", "Cr", "Cr", "Cr", "Cr", "Cr", "Cr", "Cr", "Cr", "Cr", "In", "In", "In", "As", "As", "As", "In", "As", "As", "In", "As", "In", "As", "As", "In", "As", "In", "In", "As", "In", "As", "In", "As", "In", "As", "In", "In", "As", "In", "As", "In", "As", "In", "As", "In", "As", "In", "As", "In", "As", "In", "As", "In", "As", "In", "As", "In", "As", "In", "As", "In", "As", "In", "As", "In", "As", "In", "As", "In", "As", "In", "As", "In", "As", "In", "As", "In", "As", "In", "As", "In", "As", "In", "As", "In", "In", "As", "In", "As", "As", "As", "In", "In", "As", "In", "In", "As", "In", "As", "As", "In", "In", "As", "As", "As", "As", "As", "In", "In", "Cr", "Cr", "Cr", "Cr", "Cr", "Cr", "Cr", "Cr", "Cr", "Cr", "Cr", "Cr", "Cr", "Cr", "Cr", "Cr", "B", "B", "B", "B", "B", "B", "B", "B", "B", "B", "B", "B", "B", "B", "B", "B", "B", "B", "Cr", "Cr", "Cr", "Cr", "Cr", "Cr", "Cr", "Cr", "Cr", "Cr", "Cr", "Cr", "Cr", "Cr", "Cr", "Cr", "Cr", "Cr", "B", "B", "B", "B", "B", "B", "B", "B", "B", "B", "B", "B", "B", "B", "B", "B", "B", "B", "Cr", "Cr", "Cr", "Cr", "Cr", "Cr", "Cr", "Cr", "Cr", "Cr", "Cr", "Cr", "Cr", "Cr", "Cr", "Cr", "Cr", "Cr", "B", "B", "B", "B", "B", "B", "B", "B", "B", "B", "B", "B", "B", "B", "B", "B", "B", "B", "Cr", "Cr", "Cr", "Cr", "Cr", "Cr", "Cr", "Cr", "Cr"], "cartesian_positions_angstrom": [[5.369, 6.108, -16.17], [0.592, 7.472, -16.165], [8.27, 10.178, -16.151], [6.351, 3.386, -16.148], [7.315, 0.664, -16.14], [3.474, 11.533, -16.126], [2.524, 2.033, -16.123], [1.565, 4.758, -16.129], [4.416, 8.824, -16.126], [7.257, 6.789, -15.402], [0.593, 1.348, -15.373], [8.286, 4.075, -15.384], [4.41, 2.698, -15.337], [2.49, 8.135, -15.323], [6.316, 9.509, -15.325], [1.57, 10.857, -15.303], [5.348, 12.173, -15.287], [3.452, 5.432, -15.276], [6.891, 5.11, -15.048], [7.861, 2.396, -15.003], [1.136, 9.212, -14.986], [5.905, 7.849, -14.989], [0.18, 11.874, -14.976], [2.097, 6.444, -14.936], [4.021, 1.01, -14.923], [3.047, 3.78, -14.92], [4.946, 10.527, -14.913], [0.086, 5.823, -14.315], [7.849, 8.471, -14.309], [6.874, 11.227, -14.263], [5.948, 1.696, -14.252], [5.014, 4.403, -14.246], [1.096, 3.044, -14.235], [4.003, 7.16, -14.206], [2.053, 0.389, -14.184], [2.994, 9.819, -14.164], [6.24, 6.392, -13.58], [7.312, 3.75, -13.559], [1.346, 7.755, -13.524], [8.278, 1.026, -13.515], [3.399, 2.351, -13.479], [0.503, 10.542, -12.677], [5.735, 9.148, -12.662], [3.86, 11.757, -12.31], [5.414, 2.92, -12.225], [8.039, 7.125, -12.186], [6.52, 0.237, -12.161], [1.299, 4.882, -12.155], [1.477, 1.76, -12.082], [3.068, 8.433, -12.068], [4.041, 5.638, -11.897], [0.103, 10.616, -9.894], [6.457, 9.274, -9.815], [8.635, 4.559, -9.785], [4.312, 10.926, -9.7], [6.388, 3.174, -9.652], [4.168, 4.592, -9.48], [2.033, 2.938, -9.48], [2.304, 9.29, -9.448], [6.488, 7.703, -7.656], [8.626, 12.093, -7.649], [6.544, 1.521, -7.607], [8.598, 6.101, -7.581], [2.146, 7.581, -7.51], [4.385, 0.051, -7.486], [2.141, 1.382, -7.447], [4.354, 6.207, -7.441], [2.16, 3.054, -5.399], [0.0, 10.689, -5.399], [2.16, 9.162, -5.399], [0.0, 4.581, -5.399], [6.478, 3.054, -5.399], [4.319, 10.689, -5.399], [6.478, 9.162, -5.399], [4.319, 4.581, -5.399], [4.319, 6.108, -3.239], [2.16, 1.527, -3.239], [4.319, 12.216, -3.239], [2.16, 7.635, -3.239], [0.0, 6.108, -3.239], [6.478, 1.527, -3.239], [0.0, 12.216, -3.239], [6.478, 7.635, -3.239], [6.478, 9.162, -1.08], [4.319, 4.581, -1.08], [6.478, 3.054, -1.08], [4.319, 10.689, -1.08], [2.16, 9.162, -1.08], [0.0, 4.581, -1.08], [2.16, 3.054, -1.08], [0.0, 10.689, -1.08], [0.0, 0.0, 1.08], [6.478, 7.635, 1.08], [0.0, 6.108, 1.08], [6.478, 1.527, 1.08], [4.319, 0.0, 1.08], [2.16, 7.635, 1.08], [4.319, 6.108, 1.08], [2.16, 1.527, 1.08], [2.16, 3.054, 3.239], [0.0, 10.689, 3.239], [2.16, 9.162, 3.239], [0.0, 4.581, 3.239], [6.478, 3.054, 3.239], [4.319, 10.689, 3.239], [6.478, 9.162, 3.239], [4.319, 4.581, 3.239], [4.319, 6.108, 5.399], [2.16, 1.527, 5.399], [4.319, 0.0, 5.399], [2.16, 7.635, 5.399], [0.0, 6.108, 5.399], [6.478, 1.527, 5.399], [0.0, 0.0, 5.399], [6.478, 7.635, 5.399], [2.146, 3.132, 7.449], [6.425, 3.084, 7.498], [8.61, 4.549, 7.533], [2.18, 9.171, 7.537], [0.006, 10.655, 7.57], [4.359, 10.637, 7.592], [4.3, 4.624, 7.591], [6.533, 9.085, 7.629], [0.2, 6.161, 9.559], [1.882, 1.567, 9.548], [4.039, 0.052, 9.614], [4.449, 6.313, 9.617], [6.277, 1.495, 9.609], [8.399, 12.151, 9.696], [2.236, 7.778, 9.771], [6.692, 7.638, 9.904], [6.679, 2.696, 11.845], [2.41, 2.644, 11.84], [4.764, 4.862, 11.883], [8.034, 11.019, 12.183], [1.255, 5.332, 12.182], [4.455, 9.199, 12.244], [3.406, 11.984, 12.278], [1.784, 8.526, 12.426], [7.051, 7.349, 12.735], [3.312, 5.975, 13.532], [1.366, 11.428, 13.553], [6.23, 10.086, 13.569], [8.023, 4.611, 13.587], [4.358, 3.272, 13.6], [5.279, 0.612, 13.627], [0.334, 1.928, 13.639], [8.485, 9.421, 14.221], [1.714, 3.882, 14.264], [2.703, 1.211, 14.269], [0.808, 6.616, 14.268], [5.621, 5.26, 14.276], [3.714, 10.691, 14.292], [4.621, 7.958, 14.325], [7.489, 12.109, 14.342], [6.518, 2.544, 14.415], [2.675, 7.336, 14.996], [1.768, 10.004, 15.0], [6.553, 8.643, 15.029], [3.646, 4.592, 15.038], [7.5, 5.98, 15.046], [0.781, 0.52, 15.058], [5.574, 11.364, 15.063], [8.436, 3.244, 15.089], [4.588, 1.858, 15.106], [1.312, 8.356, 15.357], [2.285, 5.642, 15.385], [3.245, 2.926, 15.404], [6.133, 6.996, 15.398], [4.204, 0.189, 15.414], [0.379, 11.062, 15.411], [5.181, 9.686, 15.416], [7.081, 4.294, 15.447], [8.053, 1.57, 15.465], [0.358, 4.962, 16.2], [3.235, 9.011, 16.19], [2.275, 11.733, 16.2], [7.082, 10.379, 16.208], [4.19, 6.302, 16.205], [8.042, 7.677, 16.209], [1.32, 2.24, 16.224], [5.147, 3.604, 16.233], [6.109, 0.877, 16.247], [5.59, 8.325, 17.013], [1.749, 6.975, 16.988], [6.54, 5.621, 17.01], [4.629, 11.034, 17.011], [0.792, 9.683, 16.987], [3.659, 1.539, 17.017], [8.466, 0.178, 17.013], [2.699, 4.259, 16.996], [7.503, 2.903, 17.035], [3.644, 7.636, 17.79], [8.442, 6.288, 17.794], [4.599, 4.93, 17.804], [2.684, 10.353, 17.789], [7.483, 9.002, 17.798], [1.723, 0.85, 17.802], [6.524, 11.708, 17.808], [0.762, 3.572, 17.804], [5.558, 2.214, 17.818], [3.227, 5.969, 18.151], [8.033, 4.618, 18.159], [4.186, 3.256, 18.164], [2.27, 8.681, 18.143], [7.072, 7.33, 18.155], [1.316, 11.394, 18.154], [6.114, 10.038, 18.157], [0.355, 1.895, 18.167], [5.148, 0.534, 18.17], [1.286, 5.285, 18.95], [6.084, 3.927, 18.969], [2.246, 2.565, 18.961], [0.324, 8.0, 18.952], [5.124, 6.639, 18.96], [8.007, 10.71, 18.96], [4.165, 9.35, 18.95], [7.044, 1.207, 18.968], [3.207, 12.064, 18.958], [6.524, 8.663, 19.746], [2.684, 7.305, 19.73], [7.481, 5.948, 19.736], [5.57, 11.372, 19.745], [1.726, 10.017, 19.733], [4.607, 1.872, 19.747], [0.767, 0.51, 19.745], [3.647, 4.589, 19.74], [8.442, 3.229, 19.749], [4.584, 7.974, 20.535], [0.734, 6.619, 20.528], [5.544, 5.259, 20.549], [3.625, 10.686, 20.538], [8.416, 9.334, 20.543], [2.662, 1.181, 20.54], [7.461, 12.045, 20.551], [1.698, 3.898, 20.535], [6.504, 2.543, 20.555], [4.171, 6.302, 20.894], [0.326, 4.942, 20.887], [5.134, 3.584, 20.91], [3.21, 9.014, 20.884], [8.002, 7.663, 20.893], [2.25, 11.726, 20.894], [7.047, 10.375, 20.906], [1.29, 2.223, 20.897], [6.092, 0.871, 20.912], [2.225, 5.617, 21.664], [7.024, 4.26, 21.713], [3.19, 2.896, 21.684], [1.257, 8.338, 21.67], [6.061, 6.968, 21.703], [0.296, 11.042, 21.7], [5.103, 9.686, 21.692], [7.988, 1.534, 21.709], [4.151, 0.177, 21.695]]}, "structure_relaxed_in_r2scan": {"lattice_angstrom": [[8.638, 0.0, 0.0], [0.0, 12.216, 0.0], [3.035, 0.178, 38.665]], "species": ["Cr", "Cr", "Cr", "Cr", "Cr", "Cr", "Cr", "Cr", "Cr", "B", "B", "B", "B", "B", "B", "B", "B", "B", "B", "B", "B", "B", "B", "B", "B", "B", "B", "Cr", "Cr", "Cr", "Cr", "Cr", "Cr", "Cr", "Cr", "Cr", "Cr", "Cr", "Cr", "Cr", "Cr", "In", "In", "In", "As", "As", "As", "In", "As", "As", "In", "As", "In", "As", "As", "In", "As", "In", "In", "As", "In", "As", "In", "As", "In", "As", "In", "In", "As", "In", "As", "In", "As", "In", "As", "In", "As", "In", "As", "In", "As", "In", "As", "In", "As", "In", "As", "In", "As", "In", "As", "In", "As", "In", "As", "In", "As", "In", "As", "In", "As", "In", "As", "In", "As", "In", "As", "In", "As", "In", "As", "In", "As", "In", "As", "In", "In", "As", "In", "As", "As", "As", "In", "In", "As", "In", "In", "As", "In", "As", "As", "In", "In", "As", "As", "As", "As", "As", "In", "In", "Cr", "Cr", "Cr", "Cr", "Cr", "Cr", "Cr", "Cr", "Cr", "Cr", "Cr", "Cr", "Cr", "Cr", "Cr", "Cr", "B", "B", "B", "B", "B", "B", "B", "B", "B", "B", "B", "B", "B", "B", "B", "B", "B", "B", "Cr", "Cr", "Cr", "Cr", "Cr", "Cr", "Cr", "Cr", "Cr", "Cr", "Cr", "Cr", "Cr", "Cr", "Cr", "Cr", "Cr", "Cr", "B", "B", "B", "B", "B", "B", "B", "B", "B", "B", "B", "B", "B", "B", "B", "B", "B", "B", "Cr", "Cr", "Cr", "Cr", "Cr", "Cr", "Cr", "Cr", "Cr", "Cr", "Cr", "Cr", "Cr", "Cr", "Cr", "Cr", "Cr", "Cr", "B", "B", "B", "B", "B", "B", "B", "B", "B", "B", "B", "B", "B", "B", "B", "B", "B", "B", "Cr", "Cr", "Cr", "Cr", "Cr", "Cr", "Cr", "Cr", "Cr"], "cartesian_positions_angstrom": [[5.369, 6.101, -16.196], [0.596, 7.464, -16.176], [8.277, 10.172, -16.169], [6.348, 3.384, -16.173], [7.31, 0.647, -16.162], [3.474, 11.527, -16.154], [2.521, 2.029, -16.155], [1.572, 4.752, -16.144], [4.429, 8.822, -16.153], [7.263, 6.777, -15.408], [0.595, 1.344, -15.384], [8.289, 4.065, -15.383], [4.406, 2.681, -15.354], [2.491, 8.129, -15.328], [6.315, 9.497, -15.321], [1.572, 10.858, -15.305], [5.331, 12.172, -15.302], [3.46, 5.424, -15.268], [6.882, 5.095, -15.04], [7.854, 2.384, -15.0], [1.137, 9.213, -14.988], [5.899, 7.837, -15.005], [0.172, 11.863, -14.991], [2.1, 6.433, -14.934], [4.001, 1.0, -14.937], [3.048, 3.772, -14.934], [4.944, 10.523, -14.937], [0.096, 5.831, -14.323], [7.85, 8.446, -14.315], [6.845, 11.229, -14.279], [5.941, 1.683, -14.27], [5.004, 4.361, -14.26], [1.118, 3.031, -14.245], [3.999, 7.154, -14.216], [2.036, 0.386, -14.152], [3.007, 9.814, -14.201], [6.221, 6.398, -13.587], [7.338, 3.747, -13.551], [1.367, 7.748, -13.514], [8.314, 0.99, -13.52], [3.435, 2.365, -13.482], [0.462, 10.518, -12.672], [5.817, 9.093, -12.578], [3.791, 11.721, -12.243], [5.437, 2.882, -12.233], [8.046, 7.082, -12.189], [6.51, 0.24, -12.182], [1.296, 4.879, -12.181], [1.474, 1.805, -12.082], [3.109, 8.462, -12.1], [4.066, 5.611, -11.93], [0.109, 10.618, -9.9], [6.449, 9.268, -9.825], [8.662, 4.567, -9.78], [4.315, 10.94, -9.665], [6.413, 3.172, -9.689], [4.174, 4.57, -9.509], [2.049, 2.908, -9.534], [2.322, 9.279, -9.49], [6.492, 7.705, -7.638], [8.62, 12.091, -7.672], [6.542, 1.538, -7.597], [8.612, 6.096, -7.6], [2.152, 7.594, -7.513], [4.357, 0.091, -7.481], [2.116, 1.415, -7.433], [4.353, 6.193, -7.471], [2.16, 3.054, -5.399], [0.0, 10.689, -5.399], [2.16, 9.162, -5.399], [0.0, 4.581, -5.399], [6.478, 3.054, -5.399], [4.319, 10.689, -5.399], [6.478, 9.162, -5.399], [4.319, 4.581, -5.399], [4.319, 6.108, -3.239], [2.16, 1.527, -3.239], [4.319, 12.216, -3.239], [2.16, 7.635, -3.239], [0.0, 6.108, -3.239], [6.478, 1.527, -3.239], [0.0, 12.216, -3.239], [6.478, 7.635, -3.239], [6.478, 9.162, -1.08], [4.319, 4.581, -1.08], [6.478, 3.054, -1.08], [4.319, 10.689, -1.08], [2.16, 9.162, -1.08], [0.0, 4.581, -1.08], [2.16, 3.054, -1.08], [0.0, 10.689, -1.08], [0.0, 0.0, 1.08], [6.478, 7.635, 1.08], [0.0, 6.108, 1.08], [6.478, 1.527, 1.08], [4.319, 0.0, 1.08], [2.16, 7.635, 1.08], [4.319, 6.108, 1.08], [2.16, 1.527, 1.08], [2.16, 3.054, 3.239], [0.0, 10.689, 3.239], [2.16, 9.162, 3.239], [0.0, 4.581, 3.239], [6.478, 3.054, 3.239], [4.319, 10.689, 3.239], [6.478, 9.162, 3.239], [4.319, 4.581, 3.239], [4.319, 6.108, 5.399], [2.16, 1.527, 5.399], [4.319, 0.0, 5.399], [2.16, 7.635, 5.399], [0.0, 6.108, 5.399], [6.478, 1.527, 5.399], [0.0, 0.0, 5.399], [6.478, 7.635, 5.399], [2.147, 3.128, 7.469], [6.422, 3.09, 7.516], [8.611, 4.561, 7.532], [2.177, 9.167, 7.561], [0.003, 10.655, 7.542], [4.36, 10.636, 7.569], [4.296, 4.645, 7.597], [6.536, 9.076, 7.654], [0.198, 6.108, 9.633], [1.904, 1.557, 9.541], [4.062, 0.044, 9.624], [4.441, 6.32, 9.67], [6.299, 1.474, 9.579], [8.427, 12.132, 9.708], [2.216, 7.778, 9.788], [6.7, 7.635, 9.924], [6.65, 2.687, 11.835], [2.347, 2.615, 11.868], [4.791, 4.866, 11.91], [8.013, 11.065, 12.181], [1.24, 5.33, 12.178], [4.502, 9.263, 12.208], [3.377, 11.954, 12.247], [1.864, 8.536, 12.457], [7.057, 7.367, 12.726], [3.29, 5.975, 13.528], [1.359, 11.358, 13.547], [6.258, 10.052, 13.578], [7.999, 4.628, 13.573], [4.318, 3.272, 13.591], [5.247, 0.581, 13.617], [0.278, 1.916, 13.607], [8.485, 9.427, 14.19], [1.684, 3.893, 14.243], [2.697, 1.176, 14.242], [0.818, 6.611, 14.256], [5.604, 5.294, 14.281], [3.71, 10.704, 14.27], [4.634, 7.984, 14.312], [7.488, 12.104, 14.342], [6.506, 2.556, 14.411], [2.684, 7.334, 15.0], [1.771, 9.995, 15.013], [6.56, 8.646, 15.042], [3.636, 4.59, 15.034], [7.504, 5.985, 15.035], [0.788, 0.509, 15.035], [5.579, 11.359, 15.061], [8.437, 3.254, 15.084], [4.578, 1.853, 15.084], [1.303, 8.348, 15.355], [2.276, 5.636, 15.384], [3.219, 2.916, 15.382], [6.132, 7.006, 15.374], [4.192, 0.183, 15.42], [0.371, 11.058, 15.416], [5.174, 9.686, 15.415], [7.069, 4.297, 15.436], [8.047, 1.568, 15.455], [0.352, 4.962, 16.217], [3.224, 9.005, 16.201], [2.274, 11.725, 16.21], [7.078, 10.385, 16.231], [4.193, 6.304, 16.202], [8.031, 7.674, 16.214], [1.32, 2.229, 16.22], [5.145, 3.594, 16.209], [6.112, 0.875, 16.236], [5.589, 8.332, 17.006], [1.755, 6.969, 16.982], [6.546, 5.62, 17.001], [4.634, 11.04, 17.007], [0.793, 9.686, 16.99], [3.67, 1.541, 17.014], [8.476, 0.182, 17.011], [2.713, 4.263, 16.992], [7.507, 2.9, 17.032], [3.641, 7.637, 17.803], [8.438, 6.289, 17.808], [4.606, 4.93, 17.807], [2.688, 10.352, 17.808], [7.485, 9.001, 17.816], [1.728, 0.851, 17.81], [6.531, 11.709, 17.818], [0.77, 3.572, 17.81], [5.564, 2.215, 17.818], [3.233, 5.971, 18.158], [8.034, 4.616, 18.168], [4.194, 3.255, 18.168], [2.271, 8.681, 18.155], [7.069, 7.33, 18.163], [1.32, 11.394, 18.164], [6.116, 10.039, 18.172], [0.361, 1.899, 18.173], [5.159, 0.538, 18.175], [1.288, 5.288, 18.958], [6.086, 3.933, 18.97], [2.252, 2.564, 18.968], [0.327, 7.994, 18.963], [5.124, 6.642, 18.971], [8.014, 10.706, 18.966], [4.17, 9.345, 18.959], [7.051, 1.208, 18.97], [3.211, 12.067, 18.968], [6.529, 8.666, 19.767], [2.69, 7.308, 19.754], [7.488, 5.948, 19.753], [5.58, 11.378, 19.755], [1.736, 10.02, 19.756], [4.617, 1.87, 19.759], [0.775, 0.511, 19.755], [3.651, 4.593, 19.752], [8.448, 3.23, 19.761], [4.592, 7.972, 20.551], [0.742, 6.618, 20.544], [5.549, 5.261, 20.565], [3.64, 10.688, 20.556], [8.428, 9.335, 20.56], [2.666, 1.184, 20.548], [7.471, 12.047, 20.561], [1.703, 3.9, 20.543], [6.508, 2.547, 20.559], [4.18, 6.301, 20.911], [0.331, 4.945, 20.897], [5.139, 3.59, 20.918], [3.223, 9.018, 20.898], [8.013, 7.665, 20.901], [2.264, 11.728, 20.903], [7.059, 10.381, 20.914], [1.294, 2.224, 20.904], [6.101, 0.873, 20.916], [2.234, 5.608, 21.69], [7.031, 4.255, 21.728], [3.185, 2.896, 21.702], [1.276, 8.333, 21.704], [6.066, 6.972, 21.733], [0.308, 11.051, 21.726], [5.118, 9.675, 21.721], [7.991, 1.541, 21.726], [4.148, 0.19, 21.717]]}}, {"contact_face": "(130)", "contact_strains_percent": [4.5, -0.7], "area_angstrom2": 52.8, "formula": "As27B41Cr42In26", "electron_barrier_eV": -0.8, "hole_barrier_eV": 1.05, "interface_energy_J_per_m2": 2.04, "k_mesh": [4, 4, 1], "largest_force_eV_per_angstrom": 0.092, "relaxation_settled": true, "thickest_mixed_layer_angstrom": 0.0, "contact_atoms": 83, "contact_atoms_over_3.6_angstrom_from_the_semiconductors": 58, "structure_from_the_learned_potential": {"lattice_angstrom": [[0.0, 6.108, 0.0], [-8.638, 0.0, 0.0], [2.153, 1.4, 41.677]], "species": ["B", "B", "B", "Cr", "Cr", "Cr", "Cr", "Cr", "Cr", "B", "B", "B", "B", "B", "B", "Cr", "Cr", "Cr", "Cr", "Cr", "Cr", "B", "B", "B", "As", "As", "In", "In", "In", "As", "As", "In", "As", "As", "In", "In", "In", "As", "In", "As", "In", "As", "In", "As", "In", "As", "In", "As", "In", "As", "In", "As", "In", "As", "In", "As", "In", "As", "In", "As", "In", "As", "In", "As", "In", "In", "As", "As", "As", "In", "In", "As", "In", "As", "As", "As", "In", "B", "B", "Cr", "Cr", "Cr", "Cr", "Cr", "Cr", "B", "B", "B", "B", "B", "B", "Cr", "Cr", "Cr", "Cr", "Cr", "Cr", "B", "B", "B", "B", "B", "B", "Cr", "Cr", "Cr", "Cr", "Cr", "Cr", "B", "B", "B", "B", "B", "B", "Cr", "Cr", "Cr", "Cr", "Cr", "Cr", "B", "B", "B", "B", "B", "B", "Cr", "Cr", "Cr", "Cr", "Cr", "Cr", "B", "B", "B"], "cartesian_positions_angstrom": [[-4.311, 5.945, -18.46], [-1.433, 5.932, -18.444], [-7.19, 5.932, -18.444], [-4.311, 3.662, -18.169], [-7.187, 3.667, -18.14], [-1.436, 3.667, -18.14], [-5.754, 1.379, -17.981], [-2.868, 1.379, -17.981], [0.008, 1.371, -17.958], [-5.74, 5.244, -17.694], [-2.882, 5.244, -17.694], [0.008, 5.219, -17.665], [-1.432, 2.064, -16.457], [-7.192, 2.064, -16.456], [-4.312, 2.042, -16.42], [-7.166, 5.95, -16.29], [-1.455, 5.951, -16.288], [-4.309, 5.952, -16.29], [-5.709, 3.599, -16.15], [-2.91, 3.598, -16.15], [0.01, 3.61, -15.959], [-5.748, 1.394, -15.827], [-2.876, 1.396, -15.826], [0.006, 1.398, -15.785], [0.01, 5.579, -14.399], [-4.311, 4.556, -14.32], [-6.879, 2.835, -13.93], [-1.749, 2.835, -13.928], [-4.316, 6.035, -12.06], [-6.455, 1.479, -11.778], [-2.173, 1.478, -11.778], [0.005, 0.003, -11.761], [-4.315, 4.632, -9.79], [0.004, 4.51, -9.706], [-6.424, 3.069, -9.655], [-2.208, 3.068, -9.655], [-4.318, 6.101, -7.551], [-2.162, 1.511, -7.552], [0.001, 6.105, -7.546], [-6.472, 1.511, -7.552], [-2.16, 3.054, -5.399], [-4.319, 4.581, -5.399], [-6.478, 3.054, -5.399], [0.0, 4.581, -5.399], [0.0, 0.0, -3.239], [-2.16, 1.527, -3.239], [-4.319, 0.0, -3.239], [-6.478, 1.527, -3.239], [-6.478, 3.054, -1.08], [0.0, 4.581, -1.08], [-2.16, 3.054, -1.08], [-4.319, 4.581, -1.08], [-4.319, 0.0, 1.08], [-6.478, 1.527, 1.08], [0.0, 0.0, 1.08], [-2.16, 1.527, 1.08], [-2.16, 3.054, 3.239], [-4.319, 4.581, 3.239], [-6.478, 3.054, 3.239], [0.0, 4.581, 3.239], [0.0, 0.0, 5.399], [-2.16, 1.527, 5.399], [-4.319, 0.0, 5.399], [-6.478, 1.527, 5.399], [-2.164, 3.093, 7.486], [-6.482, 3.056, 7.538], [-0.004, 4.566, 7.58], [-4.322, 4.568, 7.58], [-6.484, 1.323, 9.561], [-0.169, 6.088, 9.697], [-4.158, 6.091, 9.697], [-2.161, 1.688, 9.721], [-6.491, 2.522, 11.779], [-0.705, 5.086, 12.171], [-3.614, 5.089, 12.173], [-6.476, 5.206, 12.207], [-2.16, 2.168, 12.352], [-7.965, 2.052, 13.689], [-4.988, 2.054, 13.691], [-2.155, 5.93, 13.95], [-7.921, 6.0, 13.996], [-5.029, 6.0, 13.999], [-0.664, 3.668, 14.147], [-3.65, 3.669, 14.147], [-6.475, 3.606, 14.155], [-6.476, 1.412, 14.351], [-0.742, 1.408, 14.362], [-3.574, 1.407, 14.364], [-2.158, 4.336, 15.501], [-7.914, 4.365, 15.547], [-5.038, 4.365, 15.548], [-2.157, 2.112, 15.767], [-7.921, 2.114, 15.844], [-5.03, 2.115, 15.845], [-0.721, 5.932, 16.045], [-6.477, 5.93, 16.051], [-3.596, 5.932, 16.046], [-0.72, 3.668, 16.308], [-3.594, 3.668, 16.309], [-6.476, 3.665, 16.321], [-7.919, 0.527, 17.485], [-2.158, 0.533, 17.469], [-5.035, 0.527, 17.485], [-7.918, 4.39, 17.74], [-2.157, 4.39, 17.73], [-5.035, 4.39, 17.74], [-6.478, 2.083, 17.974], [-0.72, 2.087, 17.966], [-3.596, 2.087, 17.967], [-6.477, 5.937, 18.241], [-0.721, 5.94, 18.236], [-3.594, 5.94, 18.236], [-7.917, 2.798, 19.391], [-2.158, 2.8, 19.386], [-5.037, 2.798, 19.391], [-7.917, 0.545, 19.66], [-2.157, 0.545, 19.655], [-5.035, 0.545, 19.66], [-6.477, 4.352, 19.895], [-0.716, 4.352, 19.889], [-3.6, 4.352, 19.889], [-6.477, 2.098, 20.152], [-0.719, 2.099, 20.15], [-3.596, 2.099, 20.15], [-7.913, 5.064, 21.321], [-2.158, 5.064, 21.306], [-5.041, 5.064, 21.321], [-7.914, 2.81, 21.575], [-2.158, 2.814, 21.57], [-5.039, 2.81, 21.575], [-6.477, 0.509, 21.816], [-0.717, 0.501, 21.804], [-3.599, 0.501, 21.804], [-6.477, 4.365, 22.082], [-0.714, 4.369, 22.064], [-3.602, 4.368, 22.064]]}, "structure_relaxed_in_r2scan": {"lattice_angstrom": [[0.0, 6.108, 0.0], [-8.638, 0.0, 0.0], [2.161, 1.448, 41.678]], "species": ["B", "B", "B", "Cr", "Cr", "Cr", "Cr", "Cr", "Cr", "B", "B", "B", "B", "B", "B", "Cr", "Cr", "Cr", "Cr", "Cr", "Cr", "B", "B", "B", "As", "As", "In", "In", "In", "As", "As", "In", "As", "As", "In", "In", "In", "As", "In", "As", "In", "As", "In", "As", "In", "As", "In", "As", "In", "As", "In", "As", "In", "As", "In", "As", "In", "As", "In", "As", "In", "As", "In", "As", "In", "In", "As", "As", "As", "In", "In", "As", "In", "As", "As", "As", "In", "B", "B", "Cr", "Cr", "Cr", "Cr", "Cr", "Cr", "B", "B", "B", "B", "B", "B", "Cr", "Cr", "Cr", "Cr", "Cr", "Cr", "B", "B", "B", "B", "B", "B", "Cr", "Cr", "Cr", "Cr", "Cr", "Cr", "B", "B", "B", "B", "B", "B", "Cr", "Cr", "Cr", "Cr", "Cr", "Cr", "B", "B", "B", "B", "B", "B", "Cr", "Cr", "Cr", "Cr", "Cr", "Cr", "B", "B", "B"], "cartesian_positions_angstrom": [[-4.319, 5.94, -18.454], [-1.443, 5.937, -18.446], [-7.195, 5.937, -18.446], [-4.319, 3.646, -18.163], [-7.201, 3.663, -18.149], [-1.437, 3.663, -18.149], [-5.756, 1.389, -17.97], [-2.882, 1.389, -17.971], [0.0, 1.393, -17.963], [-5.754, 5.245, -17.672], [-2.884, 5.245, -17.671], [0.0, 5.236, -17.672], [-1.44, 2.087, -16.451], [-7.198, 2.087, -16.451], [-4.319, 2.042, -16.396], [-7.202, 6.001, -16.306], [-1.436, 6.0, -16.306], [-4.319, 5.972, -16.307], [-5.705, 3.572, -16.157], [-2.933, 3.572, -16.157], [0.0, 3.593, -15.994], [-5.757, 1.404, -15.807], [-2.88, 1.404, -15.807], [-0.0, 1.426, -15.787], [0.001, 5.542, -14.413], [-4.319, 4.581, -14.366], [-6.894, 2.87, -13.954], [-1.744, 2.871, -13.953], [-4.319, 6.029, -12.12], [-6.462, 1.487, -11.793], [-2.176, 1.487, -11.793], [-0.0, 0.007, -11.788], [-4.319, 4.642, -9.795], [-0.0, 4.504, -9.709], [-6.421, 3.058, -9.675], [-2.217, 3.058, -9.675], [-4.319, 6.094, -7.575], [-2.165, 1.512, -7.542], [-0.0, 6.095, -7.577], [-6.473, 1.513, -7.542], [-2.16, 3.054, -5.399], [-4.319, 4.581, -5.399], [-6.478, 3.054, -5.399], [0.0, 4.581, -5.399], [0.0, 0.0, -3.239], [-2.16, 1.527, -3.239], [-4.319, 0.0, -3.239], [-6.478, 1.527, -3.239], [-6.478, 3.054, -1.08], [0.0, 4.581, -1.08], [-2.16, 3.054, -1.08], [-4.319, 4.581, -1.08], [-4.319, 0.0, 1.08], [-6.478, 1.527, 1.08], [0.0, 0.0, 1.08], [-2.16, 1.527, 1.08], [-2.16, 3.054, 3.239], [-4.319, 4.581, 3.239], [-6.478, 3.054, 3.239], [0.0, 4.581, 3.239], [0.0, 0.0, 5.399], [-2.16, 1.527, 5.399], [-4.319, 0.0, 5.399], [-6.478, 1.527, 5.399], [-2.16, 3.064, 7.523], [-6.479, 3.052, 7.572], [-0.007, 4.563, 7.561], [-4.312, 4.563, 7.561], [-6.479, 1.274, 9.541], [-0.177, 6.053, 9.735], [-4.142, 6.054, 9.735], [-2.16, 1.676, 9.75], [-6.478, 2.377, 11.833], [-0.687, 5.079, 12.224], [-3.629, 5.08, 12.224], [-6.477, 5.166, 12.204], [-2.159, 2.165, 12.388], [-7.962, 2.04, 13.685], [-4.993, 2.039, 13.684], [-2.158, 5.969, 13.936], [-7.909, 6.025, 13.981], [-5.045, 6.025, 13.981], [-0.671, 3.638, 14.179], [-3.646, 3.638, 14.179], [-6.477, 3.596, 14.175], [-6.477, 1.405, 14.406], [-0.749, 1.417, 14.353], [-3.568, 1.417, 14.354], [-2.158, 4.345, 15.489], [-7.913, 4.368, 15.538], [-5.041, 4.368, 15.538], [-2.158, 2.088, 15.771], [-7.931, 2.106, 15.842], [-5.023, 2.107, 15.842], [-0.714, 5.95, 16.044], [-6.477, 5.932, 16.07], [-3.602, 5.95, 16.044], [-0.725, 3.678, 16.312], [-3.591, 3.678, 16.312], [-6.477, 3.666, 16.32], [-7.918, 0.544, 17.49], [-2.158, 0.543, 17.471], [-5.036, 0.544, 17.49], [-7.92, 4.408, 17.734], [-2.158, 4.409, 17.718], [-5.034, 4.408, 17.735], [-6.477, 2.096, 17.978], [-0.723, 2.097, 17.969], [-3.593, 2.097, 17.969], [-6.477, 5.95, 18.25], [-0.72, 5.955, 18.241], [-3.597, 5.955, 18.241], [-7.919, 2.818, 19.39], [-2.158, 2.821, 19.386], [-5.035, 2.818, 19.39], [-7.917, 0.57, 19.662], [-2.158, 0.568, 19.658], [-5.037, 0.57, 19.662], [-6.477, 4.372, 19.892], [-0.716, 4.375, 19.887], [-3.6, 4.375, 19.887], [-6.477, 2.122, 20.164], [-0.72, 2.122, 20.161], [-3.596, 2.122, 20.161], [-7.915, 5.097, 21.313], [-2.158, 5.09, 21.3], [-5.039, 5.097, 21.313], [-7.915, 2.844, 21.579], [-2.158, 2.846, 21.574], [-5.039, 2.844, 21.579], [-6.477, 0.539, 21.828], [-0.72, 0.526, 21.812], [-3.596, 0.526, 21.812], [-6.477, 4.402, 22.072], [-0.713, 4.4, 22.067], [-3.603, 4.4, 22.067]]}}], "notes_on_the_results": {"notes": ["in cell 1 the two interfaces together are rich in the semiconductor's anions, as the search could choose among a face's endings and add atoms; a real contact with fewer to draw on could have another barrier", "at electron barriers under 0.11 eV the Fermi level is inside r²SCAN's own conduction band, whose electrons may hold the barrier up", "the search could add or remove atoms at the chemical potentials given, as if from a reservoir, and the interface energy includes what that gained; had the two crystals been their only source, with pure elements left over, the same cells would give 2.29 J/m², or less if those elements reacted in turn"]}, "run_times": ["structure search with the learned potential PET-MAD, 7 runs (120 to 255 atoms): 705 to 1,600 s each on 16 vCPUs (AMD EPYC).", "r²SCAN relaxation in our DFT code, 3 runs (136 to 155 atoms): 201 to 372 s each on 16 vCPUs (AMD EPYC, Intel Xeon).", "r²SCAN single point in our DFT code (155 atoms): 1,811 s on 16 vCPUs (Intel Xeon).", "r²SCAN single point in our DFT code, 2 runs (136 to 152 atoms): 289 to 472 s each on 16 vCPUs (Intel Xeon).", "r²SCAN relaxation in our DFT code (255 atoms): 259 s on 60 vCPUs (Intel Xeon).", "r²SCAN single point in our DFT code (255 atoms): 191 s on 60 vCPUs (AMD EPYC)."]}